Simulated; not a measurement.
{"material": "amorphous B₀.₉Ti₀.₁O₁.₅₅ on 4H-SiC", "family": "amorphous insulators on GaN and silicon carbide", "design": {"channel": "4H-SiC", "host": "B", "guest": "Ti", "share": 0.1, "nitrogen": 0}, "what": "one periodic stack of amorphous B₀.₉Ti₀.₁O₁.₅₅ and 4H-SiC(0001), with two interfaces", "formula": "Ti5B42C120H24O85Si120", "method": "Quenched from the melt with the learned potential PET-MAD, and partly relaxed in r²SCAN with the channel's inner planes held. The barriers use this stack's line-up, HSE06 edges for the channel, and dielectric-dependent PBE0 edges for the vibrating glass. The channel is two mirrored halves, whose backs are capped with hydrogen and face each other across a gap.", "check_against_measurements": {"summary": "Barriers for holes were compared with 18 photoemission values from three groups, mostly of simple oxides on GaN. A change of insulator within one group's values was 0.63 eV off, against 1.03 eV for predicting no change, but among the metal oxides alone it was hardly better than predicting no change. Barriers for electrons failed the same check (1.6 eV off, no better than no change), and oxynitrides, the interface's own dipole and the other properties are unchecked.", "properties": {"barrier for holes": {"bar": "missed, with an error in a change of 0.63 eV, where 0.5 was allowed and predicting no change gives 1.03", "least_change_taken_as_resolved": "0.65 eV"}}, "failed": {"barrier for electrons": "an error in a change of 1.63 eV, against a bar of 0.50 and 1.60 for predicting no change"}}, "known_limit": "Against 12 measured cases on GaN and SiC, ten of this method's conduction edges were within about 0.8 eV, as often high as low. MgO's was about 3 eV too low, and that of an oxide of Al and Ti 1.5 eV too high. So a change in the barrier for electrons between insulators was no better than predicting none.", "caveats": ["By our own rule, a cell is partly crystallised if its cations' strongest Bragg peak is over half a perfect crystal's. Glassy ones have 0.15 to 0.4 of it, and some lie between.", "The hybrid's gaps of these glasses can miss those of real films by about 2 eV either way. Silica's is 9.9 eV against a measured 8.9 (Afanas'ev and Stesmans, 2000), and MgO's barriers on GaN are 2.3 eV for holes and 0.1 for electrons, against a measured 1.2 and 2.8 (Supardan and colleagues, 2019)."], "quench_ps": 13.8, "partly_crystallised": false, "strongest_bragg_peak_of_the_cations": 0.164, "barriers_ev": {"electrons": 2.336, "holes": 3.199}, "r2scan_gap_at_one_k_point_ev": 2.795, "largest_force_left_ev_angstrom": 0.218, "structure_from_learned_potential": {"lattice_angstrom": [[9.228, 5.328, 0.0], [-9.228, 5.328, 0.0], [0.0, 0.0, 46.486]], "sites_fractional": [["Si", 0.0004, 0.5012, 0.5895], ["Si", 0.1675, 0.8376, 0.5881], ["Si", 0.9956, 0.0022, 0.5908], ["Si", 0.1652, 0.3386, 0.5896], ["Si", 0.3282, 0.6652, 0.5884], ["Si", 0.3362, 0.1713, 0.5884], ["Si", 0.4999, 0.5039, 0.5889], ["Si", 0.6638, 0.8383, 0.5898], ["Si", 0.4904, 0.9962, 0.5876], ["Si", 0.6571, 0.3295, 0.5899], ["Si", 0.8358, 0.6696, 0.591], ["Si", 0.829, 0.1702, 0.5889], ["C", 0.1639, 0.669, 0.5751], ["C", 0.33, 0.0032, 0.5741], ["C", 0.1651, 0.1691, 0.578], ["C", 0.3326, 0.5012, 0.5753], ["C", 0.4957, 0.8315, 0.5757], ["C", 0.4988, 0.3377, 0.5748], ["C", 0.6687, 0.6715, 0.5771], ["C", 0.8314, 0.0028, 0.5764], ["C", 0.6599, 0.1648, 0.5759], ["C", 0.8298, 0.4979, 0.5781], ["C", 0.9994, 0.8369, 0.5766], ["C", 0.9978, 0.3343, 0.5754], ["Si", 0.1661, 0.667, 0.5349], ["Si", 0.3327, 0.0006, 0.5345], ["Si", 0.1661, 0.1671, 0.536], ["Si", 0.3332, 0.4999, 0.535], ["Si", 0.4991, 0.8325, 0.5351], ["Si", 0.4999, 0.3341, 0.5349], ["Si", 0.6673, 0.6677, 0.5358], ["Si", 0.8332, 0.0004, 0.5356], ["Si", 0.6654, 0.1665, 0.5353], ["Si", 0.8327, 0.4995, 0.5361], ["Si", 0.9997, 0.8341, 0.5357], ["Si", 0.9997, 0.3335, 0.5352], ["C", 0.1667, 0.5, 0.5219], ["C", 0.3333, 0.8333, 0.5219], ["C", 0.1667, 1.0, 0.5219], ["C", 0.3333, 0.3333, 0.5219], ["C", 0.5, 0.6667, 0.5219], ["C", 0.5, 0.1667, 0.5219], ["C", 0.6667, 0.5, 0.5219], ["C", 0.8333, 0.8333, 0.5219], ["C", 0.6667, 1.0, 0.5219], ["C", 0.8333, 0.3333, 0.5219], ["C", 0.0, 0.6667, 0.5219], ["C", 0.0, 0.1667, 0.5219], ["Si", 0.1667, 0.5, 0.4812], ["Si", 0.3333, 0.8333, 0.4812], ["Si", 0.1667, 1.0, 0.4812], ["Si", 0.3333, 0.3333, 0.4812], ["Si", 0.5, 0.6667, 0.4812], ["Si", 0.5, 0.1667, 0.4812], ["Si", 0.6667, 0.5, 0.4812], ["Si", 0.8333, 0.8333, 0.4812], ["Si", 0.6667, 1.0, 0.4812], ["Si", 0.8333, 0.3333, 0.4812], ["Si", 0.0, 0.6667, 0.4812], ["Si", 0.0, 0.1667, 0.4812], ["C", 0.1667, 0.6667, 0.4676], ["C", 0.3333, 0.0, 0.4676], ["C", 0.1667, 0.1667, 0.4676], ["C", 0.3333, 0.5, 0.4676], ["C", 0.5, 0.8333, 0.4676], ["C", 0.5, 0.3333, 0.4676], ["C", 0.6667, 0.6667, 0.4676], ["C", 0.8333, 0.0, 0.4676], ["C", 0.6667, 0.1667, 0.4676], ["C", 0.8333, 0.5, 0.4676], ["C", 0.0, 0.8333, 0.4676], ["C", 0.0, 0.3333, 0.4676], ["Si", 0.1667, 0.6667, 0.427], ["Si", 0.3333, 0.0, 0.427], ["Si", 0.1667, 0.1667, 0.427], ["Si", 0.3333, 0.5, 0.427], ["Si", 0.5, 0.8333, 0.427], ["Si", 0.5, 0.3333, 0.427], ["Si", 0.6667, 0.6667, 0.427], ["Si", 0.8333, 0.0, 0.427], ["Si", 0.6667, 0.1667, 0.427], ["Si", 0.8333, 0.5, 0.427], ["Si", 0.0, 0.8333, 0.427], ["Si", 0.0, 0.3333, 0.427], ["C", 1.0, 0.5, 0.4136], ["C", 0.1667, 0.8333, 0.4136], ["C", 0.0, 0.0, 0.4136], ["C", 0.1667, 0.3333, 0.4136], ["C", 0.3333, 0.6667, 0.4136], ["C", 0.3333, 0.1667, 0.4136], ["C", 0.5, 0.5, 0.4136], ["C", 0.6667, 0.8333, 0.4136], ["C", 0.5, 1.0, 0.4136], ["C", 0.6667, 0.3333, 0.4136], ["C", 0.8333, 0.6667, 0.4136], ["C", 0.8333, 0.1667, 0.4136], ["Si", 1.0, 0.5, 0.3729], ["Si", 0.1667, 0.8333, 0.3729], ["Si", 0.0, 0.0, 0.3729], ["Si", 0.1667, 0.3333, 0.3729], ["Si", 0.3333, 0.6667, 0.3729], ["Si", 0.3333, 0.1667, 0.3729], ["Si", 0.5, 0.5, 0.3729], ["Si", 0.6667, 0.8333, 0.3729], ["Si", 0.5, 1.0, 0.3729], ["Si", 0.6667, 0.3333, 0.3729], ["Si", 0.8333, 0.6667, 0.3729], ["Si", 0.8333, 0.1667, 0.3729], ["C", 0.1667, 0.6667, 0.3593], ["C", 0.3333, 0.0, 0.3593], ["C", 0.1667, 0.1667, 0.3593], ["C", 0.3333, 0.5, 0.3593], ["C", 0.5, 0.8333, 0.3593], ["C", 0.5, 0.3333, 0.3593], ["C", 0.6667, 0.6667, 0.3593], ["C", 0.8333, 0.0, 0.3593], ["C", 0.6667, 0.1667, 0.3593], ["C", 0.8333, 0.5, 0.3593], ["C", 0.0, 0.8333, 0.3593], ["C", 0.0, 0.3333, 0.3593], ["H", 0.1667, 0.6667, 0.3363], ["H", 0.3333, 0.0, 0.3363], ["H", 0.1667, 0.1667, 0.3363], ["H", 0.3333, 0.5, 0.3363], ["H", 0.5, 0.8333, 0.3363], ["H", 0.5, 0.3333, 0.3363], ["H", 0.6667, 0.6667, 0.3363], ["H", 0.8333, 0.0, 0.3363], ["H", 0.6667, 0.1667, 0.3363], ["H", 0.8333, 0.5, 0.3363], ["H", 0.0, 0.8333, 0.3363], ["H", 0.0, 0.3333, 0.3363], ["Si", 0.9923, 0.4986, 0.9985], ["Si", 0.1618, 0.8322, 0.0], ["Si", 0.9995, 0.0056, 0.9994], ["Si", 0.1691, 0.3426, 0.9988], ["Si", 0.3313, 0.6637, 0.0009], ["Si", 0.3358, 0.1698, 0.0012], ["Si", 0.4986, 0.4939, 0.0007], ["Si", 0.6652, 0.8291, 0.0002], ["Si", 0.4961, 0.0011, 0.9994], ["Si", 0.6593, 0.3318, 0.0006], ["Si", 0.8278, 0.6693, 1.0], ["Si", 0.8312, 0.167, 0.0], ["C", 0.1623, 0.6644, 0.0127], ["C", 0.3293, 0.9989, 0.0135], ["C", 0.167, 0.1719, 0.012], ["C", 0.3346, 0.5003, 0.0141], ["C", 0.4988, 0.8341, 0.0121], ["C", 0.498, 0.332, 0.016], ["C", 0.662, 0.6637, 0.0144], ["C", 0.8308, 0.9997, 0.0133], ["C", 0.6644, 0.1666, 0.0131], ["C", 0.829, 0.5013, 0.0125], ["C", 0.9971, 0.8359, 0.013], ["C", 0.9988, 0.3351, 0.0126], ["Si", 0.1654, 0.6658, 0.0538], ["Si", 0.3327, 0.9998, 0.0541], ["Si", 0.1668, 0.168, 0.0536], ["Si", 0.3336, 0.4996, 0.0544], ["Si", 0.5, 0.8336, 0.0537], ["Si", 0.4998, 0.3333, 0.0552], ["Si", 0.6657, 0.6658, 0.0545], ["Si", 0.833, 0.9999, 0.054], ["Si", 0.6661, 0.1666, 0.054], ["Si", 0.8326, 0.5004, 0.0537], ["Si", 0.9995, 0.834, 0.0539], ["Si", 0.0001, 0.3339, 0.0537], ["C", 0.1667, 0.5, 0.0676], ["C", 0.3333, 0.8333, 0.0676], ["C", 0.1667, 1.0, 0.0676], ["C", 0.3333, 0.3333, 0.0676], ["C", 0.5, 0.6667, 0.0676], ["C", 0.5, 0.1667, 0.0676], ["C", 0.6667, 0.5, 0.0676], ["C", 0.8333, 0.8333, 0.0676], ["C", 0.6667, 1.0, 0.0676], ["C", 0.8333, 0.3333, 0.0676], ["C", 0.0, 0.6667, 0.0676], ["C", 0.0, 0.1667, 0.0676], ["Si", 0.1667, 0.5, 0.1083], ["Si", 0.3333, 0.8333, 0.1083], ["Si", 0.1667, 1.0, 0.1083], ["Si", 0.3333, 0.3333, 0.1083], ["Si", 0.5, 0.6667, 0.1083], ["Si", 0.5, 0.1667, 0.1083], ["Si", 0.6667, 0.5, 0.1083], ["Si", 0.8333, 0.8333, 0.1083], ["Si", 0.6667, 1.0, 0.1083], ["Si", 0.8333, 0.3333, 0.1083], ["Si", 0.0, 0.6667, 0.1083], ["Si", 0.0, 0.1667, 0.1083], ["C", 0.1667, 0.6667, 0.1219], ["C", 0.3333, 0.0, 0.1219], ["C", 0.1667, 0.1667, 0.1219], ["C", 0.3333, 0.5, 0.1219], ["C", 0.5, 0.8333, 0.1219], ["C", 0.5, 0.3333, 0.1219], ["C", 0.6667, 0.6667, 0.1219], ["C", 0.8333, 0.0, 0.1219], ["C", 0.6667, 0.1667, 0.1219], ["C", 0.8333, 0.5, 0.1219], ["C", 0.0, 0.8333, 0.1219], ["C", 0.0, 0.3333, 0.1219], ["Si", 0.1667, 0.6667, 0.1625], ["Si", 0.3333, 0.0, 0.1625], ["Si", 0.1667, 0.1667, 0.1625], ["Si", 0.3333, 0.5, 0.1625], ["Si", 0.5, 0.8333, 0.1625], ["Si", 0.5, 0.3333, 0.1625], ["Si", 0.6667, 0.6667, 0.1625], ["Si", 0.8333, 0.0, 0.1625], ["Si", 0.6667, 0.1667, 0.1625], ["Si", 0.8333, 0.5, 0.1625], ["Si", 0.0, 0.8333, 0.1625], ["Si", 0.0, 0.3333, 0.1625], ["C", 1.0, 0.5, 0.1759], ["C", 0.1667, 0.8333, 0.1759], ["C", 0.0, 0.0, 0.1759], ["C", 0.1667, 0.3333, 0.1759], ["C", 0.3333, 0.6667, 0.1759], ["C", 0.3333, 0.1667, 0.1759], ["C", 0.5, 0.5, 0.1759], ["C", 0.6667, 0.8333, 0.1759], ["C", 0.5, 1.0, 0.1759], ["C", 0.6667, 0.3333, 0.1759], ["C", 0.8333, 0.6667, 0.1759], ["C", 0.8333, 0.1667, 0.1759], ["Si", 1.0, 0.5, 0.2167], ["Si", 0.1667, 0.8333, 0.2167], ["Si", 0.0, 0.0, 0.2167], ["Si", 0.1667, 0.3333, 0.2167], ["Si", 0.3333, 0.6667, 0.2167], ["Si", 0.3333, 0.1667, 0.2167], ["Si", 0.5, 0.5, 0.2167], ["Si", 0.6667, 0.8333, 0.2167], ["Si", 0.5, 1.0, 0.2167], ["Si", 0.6667, 0.3333, 0.2167], ["Si", 0.8333, 0.6667, 0.2167], ["Si", 0.8333, 0.1667, 0.2167], ["C", 0.1667, 0.6667, 0.2302], ["C", 0.3333, 0.0, 0.2302], ["C", 0.1667, 0.1667, 0.2302], ["C", 0.3333, 0.5, 0.2302], ["C", 0.5, 0.8333, 0.2302], ["C", 0.5, 0.3333, 0.2302], ["C", 0.6667, 0.6667, 0.2302], ["C", 0.8333, 0.0, 0.2302], ["C", 0.6667, 0.1667, 0.2302], ["C", 0.8333, 0.5, 0.2302], ["C", 0.0, 0.8333, 0.2302], ["C", 0.0, 0.3333, 0.2302], ["H", 0.1667, 0.6667, 0.2532], ["H", 0.3333, 0.0, 0.2532], ["H", 0.1667, 0.1667, 0.2532], ["H", 0.3333, 0.5, 0.2532], ["H", 0.5, 0.8333, 0.2532], ["H", 0.5, 0.3333, 0.2532], ["H", 0.6667, 0.6667, 0.2532], ["H", 0.8333, 0.0, 0.2532], ["H", 0.6667, 0.1667, 0.2532], ["H", 0.8333, 0.5, 0.2532], ["H", 0.0, 0.8333, 0.2532], ["H", 0.0, 0.3333, 0.2532], ["B", 0.6423, 0.0223, 0.8481], ["O", 0.1887, 0.8525, 0.6238], ["B", 0.4547, 0.6171, 0.7423], ["O", 0.6807, 0.8145, 0.9652], ["B", 0.0041, 0.6799, 0.7117], ["O", 0.3692, 0.1944, 0.9663], ["O", 0.6485, 0.3488, 0.8237], ["O", 0.1157, 0.9254, 0.6766], ["O", 0.2406, 0.8801, 0.8082], ["O", 0.3612, 0.1783, 0.6234], ["O", 0.5752, 0.6042, 0.7455], ["B", 0.5725, 0.4814, 0.7559], ["O", 0.334, 0.5089, 0.7289], ["B", 0.4452, 0.7885, 0.7776], ["O", 0.138, 0.6916, 0.7121], ["O", 0.2647, 0.9731, 0.9251], ["O", 0.4495, 0.7372, 0.7508], ["Ti", 0.2705, 0.3355, 0.8597], ["B", 0.7857, 0.7244, 0.803], ["O", 0.9748, 0.4938, 0.9636], ["O", 0.1497, 0.8265, 0.9653], ["B", 0.381, 0.9672, 0.7998], ["O", 0.4895, 0.4178, 0.78], ["O", 0.0072, 0.7222, 0.8274], ["B", 0.5006, 0.3358, 0.9565], ["O", 0.9195, 0.9019, 0.7472], ["B", 0.1235, 0.8594, 0.8244], ["O", 0.7178, 0.6112, 0.8223], ["O", 0.8314, 0.6914, 0.7779], ["O", 0.1766, 0.7192, 0.9231], ["O", 0.6608, 0.8622, 0.6243], ["O", 0.5044, 0.5014, 0.6239], ["O", 0.9558, 0.7071, 0.7363], ["O", 0.9008, 0.1068, 0.6622], ["O", 0.8586, 0.5307, 0.8729], ["O", 0.8181, 0.6896, 0.965], ["O", 0.4607, 0.7186, 0.8011], ["O", 0.9614, 0.3226, 0.707], ["O", 0.5814, 0.9146, 0.6681], ["B", 0.9104, 0.9944, 0.6513], ["O", 0.6249, 0.1405, 0.8469], ["O", 0.1671, 0.3763, 0.6245], ["O", 0.4899, 0.3041, 0.9252], ["O", 0.3413, 0.9513, 0.6651], ["B", 0.8111, 0.9459, 0.8288], ["O", 0.1779, 0.3215, 0.6988], ["O", 0.7446, 0.3196, 0.715], ["O", 0.5123, 0.1793, 0.7367], ["O", 0.4696, 0.1097, 0.8075], ["B", 0.5111, 0.406, 0.9032], ["O", 0.3054, 0.0171, 0.7113], ["O", 0.8184, 0.1855, 0.6231], ["O", 0.3238, 0.6426, 0.966], ["B", 0.2512, 0.9653, 0.6848], ["O", 0.5169, 0.9922, 0.7095], ["O", 0.0014, 0.0258, 0.9645], ["O", 0.3736, 0.2815, 0.8356], ["O", 0.9864, 0.0013, 0.6261], ["B", 0.4912, 0.2484, 0.6385], ["O", 0.4844, 0.0057, 0.9643], ["Ti", 0.9539, 0.7781, 0.6594], ["Ti", 0.5188, 0.4338, 0.8181], ["O", 0.7202, 0.0007, 0.8276], ["B", 0.8287, 0.294, 0.6973], ["B", 0.0958, 0.3871, 0.6962], ["B", 0.4793, 0.8851, 0.6894], ["B", 0.1961, 0.8383, 0.9377], ["O", 0.1812, 0.3797, 0.9635], ["O", 0.1386, 0.1487, 0.8689], ["O", 0.2413, 0.5379, 0.9218], ["B", 0.4867, 0.3641, 0.6824], ["Ti", 0.863, 0.5356, 0.8344], ["O", 0.7884, 0.2492, 0.6696], ["B", 0.0555, 0.0325, 0.8521], ["B", 0.637, 0.307, 0.7324], ["O", 0.2973, 0.6367, 0.6235], ["O", 0.4531, 0.9722, 0.622], ["O", 0.8508, 0.8634, 0.9288], ["Ti", 0.4485, 0.0961, 0.9345], ["O", 0.3965, 0.403, 0.8908], ["O", 0.5744, 0.9176, 0.8686], ["O", 0.969, 0.4502, 0.8274], ["B", 0.7791, 0.7814, 0.9526], ["B", 0.9243, 0.015, 0.7597], ["O", 0.8289, 0.1698, 0.9652], ["O", 0.1241, 0.9758, 0.8363], ["B", 0.1047, 0.4661, 0.8315], ["B", 0.4979, 0.9091, 0.8928], ["B", 0.4458, 0.0599, 0.7193], ["O", 0.577, 0.4995, 0.6719], ["O", 0.4751, 0.248, 0.6678], ["B", 0.9286, 0.0039, 0.9387], ["O", 0.5236, 0.0328, 0.9069], ["O", 0.8581, 0.6789, 0.6256], ["B", 0.2765, 0.68, 0.9154], ["O", 0.9242, 0.6454, 0.6865], ["O", 0.9097, 0.9849, 0.8503], ["B", 0.5893, 0.8177, 0.6504], ["O", 0.0379, 0.5063, 0.6243], ["O", 0.5328, 0.6793, 0.6588], ["O", 0.9021, 0.3245, 0.9248], ["O", 0.6284, 0.3256, 0.9658], ["B", 0.3097, 0.3939, 0.7117], ["O", 0.6226, 0.3097, 0.6248], ["O", 0.2197, 0.5756, 0.8164], ["O", 0.9282, 0.1161, 0.9246], ["B", 0.3254, 0.9249, 0.6366], ["B", 0.1676, 0.5067, 0.628], ["B", 0.5413, 0.5631, 0.6506], ["O", 0.3626, 0.747, 0.691], ["B", 0.5813, 0.198, 0.8255], ["B", 0.8357, 0.1799, 0.652], ["O", 0.8063, 0.8593, 0.8063], ["B", 0.3609, 0.6061, 0.8174], ["O", 0.1587, 0.5202, 0.682], ["O", 0.4072, 0.348, 0.7066], ["O", 0.9369, 0.1285, 0.7684], ["B", 0.2472, 0.5148, 0.9504], ["B", 0.7835, 0.5102, 0.8977], ["O", 0.4018, 0.7702, 0.9015], ["B", 0.2202, 0.6547, 0.6954], ["O", 0.8424, 0.5097, 0.9237], ["O", 0.4342, 0.9096, 0.7798], ["O", 0.1282, 0.3818, 0.8498], ["O", 0.6496, 0.5003, 0.895], ["B", 0.9003, 0.7669, 0.7538], ["O", 0.4983, 0.4627, 0.9657], ["O", 0.4067, 0.5255, 0.8325], ["O", 0.6555, 0.4341, 0.7432], ["B", 0.9054, 0.4428, 0.9374], ["O", 0.8509, 0.868, 0.6666], ["B", 0.8918, 0.2067, 0.9384]]}, "structure_after_r2scan": {"lattice_angstrom": [[9.228, 5.328, 0.0], [-9.228, 5.328, 0.0], [0.0, 0.0, 46.486]], "sites_fractional": [["Si", 0.0026, 0.5, 0.5896], ["Si", 0.17, 0.8363, 0.5885], ["Si", 0.9996, 0.0014, 0.5904], ["Si", 0.1671, 0.3365, 0.5892], ["Si", 0.3312, 0.6637, 0.5885], ["Si", 0.339, 0.17, 0.589], ["Si", 0.5004, 0.5012, 0.5889], ["Si", 0.6677, 0.8372, 0.5897], ["Si", 0.4934, 0.9947, 0.5881], ["Si", 0.6602, 0.3289, 0.5899], ["Si", 0.8385, 0.6689, 0.5911], ["Si", 0.8323, 0.1689, 0.5887], ["C", 0.1665, 0.6684, 0.5754], ["C", 0.3325, 0.002, 0.5746], ["C", 0.1683, 0.1683, 0.5779], ["C", 0.3345, 0.5001, 0.5751], ["C", 0.4986, 0.8305, 0.576], ["C", 0.5009, 0.3363, 0.575], ["C", 0.6699, 0.6693, 0.5774], ["C", 0.8346, 0.002, 0.5762], ["C", 0.6625, 0.1637, 0.5762], ["C", 0.8323, 0.4974, 0.5782], ["C", 0.0022, 0.836, 0.5766], ["C", 0.9997, 0.3334, 0.5752], ["Si", 0.1665, 0.6669, 0.5351], ["Si", 0.333, 0.0004, 0.5347], ["Si", 0.167, 0.1671, 0.5359], ["Si", 0.3335, 0.4999, 0.535], ["Si", 0.4994, 0.8322, 0.5353], ["Si", 0.5001, 0.3338, 0.535], ["Si", 0.6675, 0.6672, 0.536], ["Si", 0.8337, 0.0002, 0.5355], ["Si", 0.6655, 0.166, 0.5354], ["Si", 0.8331, 0.4992, 0.5362], ["Si", 0.0004, 0.8339, 0.5357], ["Si", 0.9999, 0.3334, 0.5351], ["C", 0.1667, 0.5, 0.5219], ["C", 0.3333, 0.8333, 0.5219], ["C", 0.1667, 1.0, 0.5219], ["C", 0.3333, 0.3333, 0.5219], ["C", 0.5, 0.6667, 0.5219], ["C", 0.5, 0.1667, 0.5219], ["C", 0.6667, 0.5, 0.5219], ["C", 0.8333, 0.8333, 0.5219], ["C", 0.6667, 1.0, 0.5219], ["C", 0.8333, 0.3333, 0.5219], ["C", 0.0, 0.6667, 0.5219], ["C", 0.0, 0.1667, 0.5219], ["Si", 0.1667, 0.5, 0.4812], ["Si", 0.3333, 0.8333, 0.4812], ["Si", 0.1667, 1.0, 0.4812], ["Si", 0.3333, 0.3333, 0.4812], ["Si", 0.5, 0.6667, 0.4812], ["Si", 0.5, 0.1667, 0.4812], ["Si", 0.6667, 0.5, 0.4812], ["Si", 0.8333, 0.8333, 0.4812], ["Si", 0.6667, 1.0, 0.4812], ["Si", 0.8333, 0.3333, 0.4812], ["Si", 0.0, 0.6667, 0.4812], ["Si", 0.0, 0.1667, 0.4812], ["C", 0.1667, 0.6667, 0.4676], ["C", 0.3333, 0.0, 0.4676], ["C", 0.1667, 0.1667, 0.4676], ["C", 0.3333, 0.5, 0.4676], ["C", 0.5, 0.8333, 0.4676], ["C", 0.5, 0.3333, 0.4676], ["C", 0.6667, 0.6667, 0.4676], ["C", 0.8333, 0.0, 0.4676], ["C", 0.6667, 0.1667, 0.4676], ["C", 0.8333, 0.5, 0.4676], ["C", 0.0, 0.8333, 0.4676], ["C", 0.0, 0.3333, 0.4676], ["Si", 0.1667, 0.6667, 0.427], ["Si", 0.3333, 0.0, 0.427], ["Si", 0.1667, 0.1667, 0.427], ["Si", 0.3333, 0.5, 0.427], ["Si", 0.5, 0.8333, 0.427], ["Si", 0.5, 0.3333, 0.427], ["Si", 0.6667, 0.6667, 0.427], ["Si", 0.8333, 0.0, 0.427], ["Si", 0.6667, 0.1667, 0.427], ["Si", 0.8333, 0.5, 0.427], ["Si", 0.0, 0.8333, 0.427], ["Si", 0.0, 0.3333, 0.427], ["C", 1.0, 0.5, 0.4136], ["C", 0.1667, 0.8333, 0.4136], ["C", 0.0, 0.0, 0.4136], ["C", 0.1667, 0.3333, 0.4136], ["C", 0.3333, 0.6667, 0.4136], ["C", 0.3333, 0.1667, 0.4136], ["C", 0.5, 0.5, 0.4136], ["C", 0.6667, 0.8333, 0.4136], ["C", 0.5, 1.0, 0.4136], ["C", 0.6667, 0.3333, 0.4136], ["C", 0.8333, 0.6667, 0.4136], ["C", 0.8333, 0.1667, 0.4136], ["Si", 1.0, 0.5, 0.3729], ["Si", 0.1667, 0.8333, 0.3729], ["Si", 0.0, 0.0, 0.3729], ["Si", 0.1667, 0.3333, 0.3729], ["Si", 0.3333, 0.6667, 0.3729], ["Si", 0.3333, 0.1667, 0.3729], ["Si", 0.5, 0.5, 0.3729], ["Si", 0.6667, 0.8333, 0.3729], ["Si", 0.5, 1.0, 0.3729], ["Si", 0.6667, 0.3333, 0.3729], ["Si", 0.8333, 0.6667, 0.3729], ["Si", 0.8333, 0.1667, 0.3729], ["C", 0.1667, 0.6667, 0.3593], ["C", 0.3333, 0.0, 0.3593], ["C", 0.1667, 0.1667, 0.3593], ["C", 0.3333, 0.5, 0.3593], ["C", 0.5, 0.8333, 0.3593], ["C", 0.5, 0.3333, 0.3593], ["C", 0.6667, 0.6667, 0.3593], ["C", 0.8333, 0.0, 0.3593], ["C", 0.6667, 0.1667, 0.3593], ["C", 0.8333, 0.5, 0.3593], ["C", 0.0, 0.8333, 0.3593], ["C", 0.0, 0.3333, 0.3593], ["H", 0.1667, 0.6667, 0.3363], ["H", 0.3333, 0.0, 0.3363], ["H", 0.1667, 0.1667, 0.3363], ["H", 0.3333, 0.5, 0.3363], ["H", 0.5, 0.8333, 0.3363], ["H", 0.5, 0.3333, 0.3363], ["H", 0.6667, 0.6667, 0.3363], ["H", 0.8333, 0.0, 0.3363], ["H", 0.6667, 0.1667, 0.3363], ["H", 0.8333, 0.5, 0.3363], ["H", 0.0, 0.8333, 0.3363], ["H", 0.0, 0.3333, 0.3363], ["Si", 0.9954, 0.498, 0.9993], ["Si", 0.1639, 0.831, 0.9999], ["Si", 0.0013, 0.0035, 0.9995], ["Si", 0.1707, 0.3407, 0.999], ["Si", 0.333, 0.6621, 0.0009], ["Si", 0.3388, 0.1686, 0.0008], ["Si", 0.501, 0.4923, 0.0005], ["Si", 0.6669, 0.8279, 0.0004], ["Si", 0.4988, 0.9997, 0.9999], ["Si", 0.6635, 0.3313, 0.0017], ["Si", 0.8296, 0.6677, 0.0003], ["Si", 0.8334, 0.1655, 0.0001], ["C", 0.165, 0.6642, 0.0129], ["C", 0.3312, 0.9976, 0.0133], ["C", 0.1693, 0.1703, 0.0118], ["C", 0.3368, 0.499, 0.0141], ["C", 0.5004, 0.8324, 0.0123], ["C", 0.4999, 0.3308, 0.0162], ["C", 0.6634, 0.6623, 0.0144], ["C", 0.8327, 0.9985, 0.0134], ["C", 0.667, 0.1651, 0.0135], ["C", 0.8321, 0.501, 0.013], ["C", 0.9994, 0.8345, 0.013], ["C", 0.0004, 0.3335, 0.0129], ["Si", 0.1659, 0.6659, 0.0538], ["Si", 0.3329, 0.9996, 0.054], ["Si", 0.1673, 0.1678, 0.0535], ["Si", 0.3341, 0.4994, 0.0543], ["Si", 0.5003, 0.8332, 0.0538], ["Si", 0.4998, 0.3331, 0.0552], ["Si", 0.6656, 0.6653, 0.0544], ["Si", 0.8332, 0.9996, 0.054], ["Si", 0.6665, 0.1661, 0.0541], ["Si", 0.8331, 0.5005, 0.054], ["Si", 0.9998, 0.8337, 0.0538], ["Si", 0.0003, 0.3335, 0.0538], ["C", 0.1667, 0.5, 0.0676], ["C", 0.3333, 0.8333, 0.0676], ["C", 0.1667, 1.0, 0.0676], ["C", 0.3333, 0.3333, 0.0676], ["C", 0.5, 0.6667, 0.0676], ["C", 0.5, 0.1667, 0.0676], ["C", 0.6667, 0.5, 0.0676], ["C", 0.8333, 0.8333, 0.0676], ["C", 0.6667, 1.0, 0.0676], ["C", 0.8333, 0.3333, 0.0676], ["C", 0.0, 0.6667, 0.0676], ["C", 0.0, 0.1667, 0.0676], ["Si", 0.1667, 0.5, 0.1083], ["Si", 0.3333, 0.8333, 0.1083], ["Si", 0.1667, 1.0, 0.1083], ["Si", 0.3333, 0.3333, 0.1083], ["Si", 0.5, 0.6667, 0.1083], ["Si", 0.5, 0.1667, 0.1083], ["Si", 0.6667, 0.5, 0.1083], ["Si", 0.8333, 0.8333, 0.1083], ["Si", 0.6667, 1.0, 0.1083], ["Si", 0.8333, 0.3333, 0.1083], ["Si", 0.0, 0.6667, 0.1083], ["Si", 0.0, 0.1667, 0.1083], ["C", 0.1667, 0.6667, 0.1219], ["C", 0.3333, 0.0, 0.1219], ["C", 0.1667, 0.1667, 0.1219], ["C", 0.3333, 0.5, 0.1219], ["C", 0.5, 0.8333, 0.1219], ["C", 0.5, 0.3333, 0.1219], ["C", 0.6667, 0.6667, 0.1219], ["C", 0.8333, 0.0, 0.1219], ["C", 0.6667, 0.1667, 0.1219], ["C", 0.8333, 0.5, 0.1219], ["C", 0.0, 0.8333, 0.1219], ["C", 0.0, 0.3333, 0.1219], ["Si", 0.1667, 0.6667, 0.1625], ["Si", 0.3333, 0.0, 0.1625], ["Si", 0.1667, 0.1667, 0.1625], ["Si", 0.3333, 0.5, 0.1625], ["Si", 0.5, 0.8333, 0.1625], ["Si", 0.5, 0.3333, 0.1625], ["Si", 0.6667, 0.6667, 0.1625], ["Si", 0.8333, 0.0, 0.1625], ["Si", 0.6667, 0.1667, 0.1625], ["Si", 0.8333, 0.5, 0.1625], ["Si", 0.0, 0.8333, 0.1625], ["Si", 0.0, 0.3333, 0.1625], ["C", 1.0, 0.5, 0.1759], ["C", 0.1667, 0.8333, 0.1759], ["C", 0.0, 0.0, 0.1759], ["C", 0.1667, 0.3333, 0.1759], ["C", 0.3333, 0.6667, 0.1759], ["C", 0.3333, 0.1667, 0.1759], ["C", 0.5, 0.5, 0.1759], ["C", 0.6667, 0.8333, 0.1759], ["C", 0.5, 1.0, 0.1759], ["C", 0.6667, 0.3333, 0.1759], ["C", 0.8333, 0.6667, 0.1759], ["C", 0.8333, 0.1667, 0.1759], ["Si", 1.0, 0.5, 0.2167], ["Si", 0.1667, 0.8333, 0.2167], ["Si", 0.0, 0.0, 0.2167], ["Si", 0.1667, 0.3333, 0.2167], ["Si", 0.3333, 0.6667, 0.2167], ["Si", 0.3333, 0.1667, 0.2167], ["Si", 0.5, 0.5, 0.2167], ["Si", 0.6667, 0.8333, 0.2167], ["Si", 0.5, 1.0, 0.2167], ["Si", 0.6667, 0.3333, 0.2167], ["Si", 0.8333, 0.6667, 0.2167], ["Si", 0.8333, 0.1667, 0.2167], ["C", 0.1667, 0.6667, 0.2302], ["C", 0.3333, 0.0, 0.2302], ["C", 0.1667, 0.1667, 0.2302], ["C", 0.3333, 0.5, 0.2302], ["C", 0.5, 0.8333, 0.2302], ["C", 0.5, 0.3333, 0.2302], ["C", 0.6667, 0.6667, 0.2302], ["C", 0.8333, 0.0, 0.2302], ["C", 0.6667, 0.1667, 0.2302], ["C", 0.8333, 0.5, 0.2302], ["C", 0.0, 0.8333, 0.2302], ["C", 0.0, 0.3333, 0.2302], ["H", 0.1667, 0.6667, 0.2532], ["H", 0.3333, 0.0, 0.2532], ["H", 0.1667, 0.1667, 0.2532], ["H", 0.3333, 0.5, 0.2532], ["H", 0.5, 0.8333, 0.2532], ["H", 0.5, 0.3333, 0.2532], ["H", 0.6667, 0.6667, 0.2532], ["H", 0.8333, 0.0, 0.2532], ["H", 0.6667, 0.1667, 0.2532], ["H", 0.8333, 0.5, 0.2532], ["H", 0.0, 0.8333, 0.2532], ["H", 0.0, 0.3333, 0.2532], ["B", 0.7025, 0.9868, 0.8533], ["O", 0.1915, 0.8486, 0.6246], ["B", 0.4716, 0.5671, 0.7464], ["O", 0.682, 0.8123, 0.9654], ["B", 0.0157, 0.6519, 0.7081], ["O", 0.378, 0.1922, 0.966], ["O", 0.7118, 0.3152, 0.8253], ["O", 0.1302, 0.9228, 0.6775], ["O", 0.3011, 0.839, 0.8122], ["O", 0.3658, 0.1752, 0.6241], ["O", 0.5884, 0.5482, 0.749], ["B", 0.5944, 0.4304, 0.7594], ["O", 0.3427, 0.4596, 0.7356], ["B", 0.4946, 0.751, 0.7809], ["O", 0.1531, 0.6727, 0.7066], ["O", 0.2788, 0.9674, 0.9251], ["O", 0.4785, 0.695, 0.7539], ["Ti", 0.318, 0.2994, 0.8614], ["B", 0.8398, 0.6865, 0.8057], ["O", 0.9824, 0.4948, 0.9643], ["O", 0.1525, 0.8257, 0.9651], ["B", 0.4437, 0.9313, 0.8053], ["O", 0.5287, 0.3708, 0.785], ["O", 0.0597, 0.685, 0.8284], ["B", 0.5104, 0.3325, 0.957], ["O", 0.9795, 0.8643, 0.7503], ["B", 0.184, 0.8178, 0.8285], ["O", 0.7698, 0.5741, 0.8251], ["O", 0.8676, 0.6468, 0.7793], ["O", 0.1797, 0.712, 0.9236], ["O", 0.6707, 0.863, 0.6242], ["O", 0.4923, 0.4886, 0.6238], ["O", 0.96, 0.6463, 0.7345], ["O", 0.9207, 0.1126, 0.6618], ["O", 0.8936, 0.4958, 0.874], ["O", 0.8183, 0.6858, 0.9653], ["O", 0.5102, 0.6751, 0.8034], ["O", 0.9654, 0.3121, 0.7119], ["O", 0.5939, 0.8976, 0.6697], ["B", 0.9279, 0.9979, 0.6513], ["O", 0.723, 0.1211, 0.8468], ["O", 0.1679, 0.3714, 0.6241], ["O", 0.5131, 0.2999, 0.9255], ["O", 0.345, 0.9238, 0.6664], ["B", 0.8759, 0.8981, 0.8356], ["O", 0.1658, 0.2773, 0.7075], ["O", 0.7193, 0.2408, 0.7135], ["O", 0.5111, 0.1259, 0.7422], ["O", 0.526, 0.0695, 0.8156], ["B", 0.5367, 0.3932, 0.9023], ["O", 0.3093, 0.9822, 0.7134], ["O", 0.8267, 0.1829, 0.6229], ["O", 0.3266, 0.6395, 0.9661], ["B", 0.259, 0.9426, 0.6863], ["O", 0.5115, 0.9425, 0.7133], ["O", 0.0033, 0.0198, 0.9645], ["O", 0.4484, 0.2522, 0.8443], ["O", 0.9985, 0.0007, 0.6258], ["B", 0.4971, 0.244, 0.6387], ["O", 0.4915, 0.0023, 0.9647], ["Ti", 0.9709, 0.7811, 0.6583], ["Ti", 0.5749, 0.3962, 0.8224], ["O", 0.7714, 0.9332, 0.8373], ["B", 0.8385, 0.2755, 0.6984], ["B", 0.0999, 0.3558, 0.7016], ["B", 0.4894, 0.8507, 0.6909], ["B", 0.2022, 0.8336, 0.9379], ["O", 0.1839, 0.3766, 0.9638], ["O", 0.2043, 0.1127, 0.8737], ["O", 0.248, 0.5343, 0.9219], ["B", 0.4471, 0.32, 0.6841], ["Ti", 0.9139, 0.497, 0.8359], ["O", 0.8279, 0.2693, 0.6689], ["B", 0.1244, 0.99, 0.8581], ["B", 0.6356, 0.2484, 0.7344], ["O", 0.3015, 0.632, 0.624], ["O", 0.4566, 0.968, 0.6225], ["O", 0.8508, 0.8584, 0.929], ["Ti", 0.4624, 0.0907, 0.9343], ["O", 0.4229, 0.4024, 0.8926], ["O", 0.6058, 0.8991, 0.8734], ["O", 0.0178, 0.4099, 0.8294], ["B", 0.779, 0.7773, 0.9528], ["B", 0.0023, 0.9833, 0.763], ["O", 0.8322, 0.1656, 0.9653], ["O", 0.196, 0.9307, 0.8444], ["B", 0.1507, 0.4188, 0.8319], ["B", 0.5185, 0.903, 0.8945], ["B", 0.4444, 0.0136, 0.7229], ["O", 0.463, 0.4463, 0.674], ["O", 0.4898, 0.2404, 0.6683], ["B", 0.9311, 0.9985, 0.9387], ["O", 0.5451, 0.0304, 0.9071], ["O", 0.8644, 0.6799, 0.6256], ["B", 0.2821, 0.6761, 0.9156], ["O", 0.9377, 0.6389, 0.6837], ["O", 0.9778, 0.9379, 0.8564], ["B", 0.6139, 0.8112, 0.651], ["O", 0.0423, 0.5047, 0.6244], ["O", 0.5821, 0.6776, 0.6592], ["O", 0.9164, 0.3252, 0.9257], ["O", 0.6381, 0.3262, 0.967], ["B", 0.3022, 0.3407, 0.7185], ["O", 0.628, 0.3087, 0.6248], ["O", 0.2672, 0.531, 0.8177], ["O", 0.9336, 0.1125, 0.9249], ["B", 0.3295, 0.9136, 0.6375], ["B", 0.1703, 0.5019, 0.6277], ["B", 0.5126, 0.5384, 0.6514], ["O", 0.3795, 0.7091, 0.6901], ["B", 0.6534, 0.1661, 0.8288], ["B", 0.8593, 0.1888, 0.6512], ["O", 0.8788, 0.8251, 0.8111], ["B", 0.408, 0.5607, 0.8187], ["O", 0.1756, 0.4812, 0.6853], ["O", 0.3894, 0.2837, 0.7111], ["O", 0.0303, 0.1002, 0.773], ["B", 0.2516, 0.5112, 0.9506], ["B", 0.805, 0.486, 0.896], ["O", 0.4074, 0.7686, 0.9022], ["B", 0.2361, 0.6229, 0.6945], ["O", 0.8515, 0.505, 0.9238], ["O", 0.5041, 0.8813, 0.7854], ["O", 0.1678, 0.324, 0.8483], ["O", 0.6689, 0.4634, 0.8891], ["B", 0.9349, 0.7198, 0.7549], ["O", 0.5036, 0.4587, 0.9656], ["O", 0.4511, 0.4784, 0.8338], ["O", 0.6714, 0.3818, 0.7447], ["B", 0.9172, 0.4423, 0.9382], ["O", 0.8706, 0.8735, 0.667], ["B", 0.8993, 0.2039, 0.9389]]}, "definitions": "The barrier for holes is the channel's valence edge less the insulator's, and that for electrons is the insulator's conduction edge less the channel's. By our own rule, the glass's valence edge passes over one filled level for every 20 anions, which in oxides usually puts it 0.2 to 0.7 eV under the highest, and with nitrogen can put it further. Its conduction edge passes over up to as many empty levels that are spread over fewer than ten atoms.", "run_times": ["r²SCAN and HSE06 on the channel's crystal (8 atoms): 8 s on 16 vCPUs (Intel Xeon).", "melt, quench and vibrations of the glass with PET-MAD, 6 runs (130 atoms): 2,050 to 2,421 s each on 4 vCPUs (Intel Xeon).", "r²SCAN relaxation of the glass in the DFT code, 6 runs (130 atoms): 234 to 874 s each on 16 vCPUs (AMD EPYC).", "levels of the glass in the DFT code, once with HSE06 and twice with dielectric-dependent PBE0, 6 runs (130 atoms): 256 to 439 s each on 16 vCPUs (AMD EPYC).", "melt and quench of the insulator on the channel with PET-MAD, 10 runs (300 atoms): 1,694 to 3,412 s each on 16 vCPUs (AMD EPYC).", "r²SCAN relaxation of the stack in the DFT code, 10 runs (396 atoms): 283 to 618 s each on 16 vCPUs (Intel Xeon)."]}